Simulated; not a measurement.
{"formula": "YSc2Pd4In", "space_group": "R-3m", "property": "electric field gradients and quadrupole couplings", "method": {"name": "r²SCAN", "program": "our DFT code", "known_error": "In our tests on 74 crystals, 83 quadrupole couplings of various elements lay typically 10% from the measured ones, and within 25% four times in five, though small ones can be far off."}, "notes": ["The gradients are for atoms at rest. Vzz is the tensor's principal value of largest size. A coupling is the size of eQVzz/h, for the isotope's tabulated quadrupole moment Q (Stone, IAEA, INDC(NDS)-0833, 2021). A site's number counts its element's sites in the structure's order.", "Spin–orbit coupling is left out, which can move the gradients at and beside In. In our tests it moved some heavy elements' by next to nothing, and Bi's in Bi₂Se₃ by over half."], "caution": "Some of these results are doubtful; see the notes after them.", "values": {"sites": {"Y": {"Vzz_1e21_V_per_m2": 1.8, "asymmetry": 0.0}, "Sc": {"Vzz_1e21_V_per_m2": 1.01, "asymmetry": 0.0, "isotope": "45Sc", "quadrupole_coupling_size_MHz": 5.36, "highest_NQR_line_MHz": 1.15}, "Pd1": {"Vzz_1e21_V_per_m2": 8.12, "asymmetry": 0.0, "isotope": "105Pd", "quadrupole_coupling_size_MHz": 130, "highest_NQR_line_MHz": 38.9}, "Pd2": {"Vzz_1e21_V_per_m2": -4.46, "asymmetry": 0.0, "isotope": "105Pd", "quadrupole_coupling_size_MHz": 71.2, "highest_NQR_line_MHz": 21.4}, "In": {"Vzz_1e21_V_per_m2": 0.46, "asymmetry": 0.0, "Vzz_axis": "along c (towards a neighbouring Pd)", "isotope": "115In", "quadrupole_coupling_size_MHz": 8.65, "highest_NQR_line_MHz": 1.44}}}, "structure": {"cell": {"a": 4.714, "c": 23.155}, "sites": [["Y", "3a", 0, 0, 0], ["Sc", "6c", 0, 0, 0.244], ["Pd", "6c", 0, 0, 0.1237], ["Pd", "6c", 0, 0, 0.3776], ["In", "3b", 0, 0, 0.5]], "relaxed_in": "r²SCAN", "starting_structure": "a calculated one from the Alexandria database"}, "ground_state": {"method": "r²SCAN", "program": "our DFT code", "energy_above_hull_meV_per_atom": 58, "magnetic_order": "none"}, "notes_on_the_results": {"notes": ["At In, a coarser mesh of k-points changes the gradient by 5%.", "By Löwdin's projections, In's p orbital along the axis of Vzz holds 0.86 electrons, and the two across it 0.89 each on average. These counts move charge from anions to cations, so they compare only between sites with like neighbours, and to about 0.03 electron. In our tests an imbalance of under 0.2 electron followed the gradient poorly.", "The gradient at Pd1 and Pd2 is what is left of large parts that cancel. In our repeats of gradients over 0.3 × 10²¹ V/m² that passed our other checks, our DFT code's and VASP's sizes differed by over a quarter at 3 of 36 sites of Pd and 12 of 55 of Pt.", "At Y, Sc, Pd1 and Pd2, a coarser mesh of k-points may change the gradient by up to a quarter, or by 0.04 × 10²¹ V/m² where it is small."]}, "run_times": {"this_property": ["Our DFT code, r²SCAN single point with electric field gradients, 2 runs (8 atoms): 6 s (1,372 k-points) and 16 s (2,916 k-points) on 16 vCPUs (AMD EPYC).", "Our DFT code, r²SCAN single point (8 atoms, 784 k-points): 24 s on 4 vCPUs (AMD EPYC).", "Together these used 7.5 vCPU-minutes."]}}